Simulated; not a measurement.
{"formula": "SrY2PdO6", "space_group": "P2_1/c", "property": "refractive index and optical absorption", "method": {"name": "r²SCAN by independent particles, moved to HSE06's gap, without excitons, local fields, phonons or spin–orbit coupling", "program": "dft", "known_error": "In our tests on 54 crystals with direct gaps over 1.2 eV, it missed the refractive index measured below the gap by 3% on average, while Abbe numbers were about a quarter too high, and absorption near the edge was often only half the measured."}, "notes": ["If this gap lies between the filled and the empty d levels of Pd, excitations within that shell can absorb light far below it.", "The onsets share the error of HSE06's gap. We have no test on such crystals, and in our tests on nine compounds of Pd, Pt or Ir without moments, none an oxide, fluoride or chloride, HSE06 missed the measured gap by 0.3 eV on average, either way.", "Coordinates of k are in the reciprocal axes of the conventional cell.", "The remaining notes are on the crystal's structure and ground state.", "In our tests on compounds of Rh, Ir, Pd, Pt or Au with oxygen or a halogen, the gap in r²SCAN was typically 30 to 50% narrower than HSE06's, which may itself be too wide."], "caution": "The crystal's structure or ground state is in some doubt; see the notes after the results.", "structure": {"cell": {"a": 5.519, "b": 6.004, "c": 9.983, "beta": 124.26}, "sites": [["Y", "4e", 0.2281, 0.0376, 0.7185], ["Sr", "2a", 0, 0, 0], ["Pd", "2d", 0.5, 0, 0.5], ["O", "4e", 0.1488, 0.1225, 0.2888], ["O", "4e", 0.2108, 0.657, 0.0236], ["O", "4e", 0.4576, 0.2397, 0.1198]], "relaxed_in": "r²SCAN", "starting_structure": "a guess, made by putting other elements into a known structure and scaling its cell"}, "values": {"refractive_index_at_long_wavelengths": 2.16, "electronic_permittivity": 4.68, "refractive_index_at_589_nm": 2.25, "refractive_index_at_589_nm_by_polarisation": {"at 10° from a": 2.25, "at 44° from c": 2.26, "along b": 2.26}, "birefringence_at_long_wavelengths": 0.013, "birefringence_at_589_nm": 0.014, "abbe_number": 17, "onset_of_direct_absorption_at_1_per_μm_eV": 3.57, "onset_above_band_gap_eV": 0.16, "onset_of_direct_absorption_at_10_per_μm_eV": 3.76, "direct_absorption_at_589_nm_per_μm": 0, "efficiency_of_an_ideal_solar_cell_0.5_μm_thick_by_direct_absorption_percent": 0.9}, "ground_state": {"method": "r²SCAN", "program": "dft", "energy_above_hull_meV_per_atom": 120, "magnetic_order": "none"}, "notes_on_the_results": {"notes": ["Every transition is moved up by 1.34 eV, which makes the least direct gap 3.57 eV, as in HSE06. The band gap in HSE06 is 3.41 eV, and without phonons nothing is absorbed between the two.", "The transition across r²SCAN's least direct gap, at a point near k = (0.46, 0.46, −0.94), is weak: its Kane energy 2|p|²/m is 0.18 eV, as a mean over polarisations. Several states lie at each end, and the Kane energy is summed over those at one end. The first transition at that point whose mean Kane energy is 1 eV or more lies 1.71 eV higher.", "The polarisations' onsets lie close together: their spread, from where one reaches 1 per μm to where all do, is 0.07 eV.", "Up to 11 eV, the mean ε₂, smoothed, has peaks of 2.5 at 3.9 eV, 5.6 at 5.2 eV, 4.2 at 6.4 eV and 4.8 at 7.0 eV.", "The remaining notes are on the crystal's structure and ground state.", "The crystal's relaxation moved far from the starting structure."]}, "run_times": {"this_property": ["HSE06 single point with band energies (20 atoms, 36 k-points, bands at 8 k-points): 35 s on 16 vCPUs (AMD EPYC).", "r²SCAN single point with independent-particle optics, 2 runs (20 atoms, 75 k-points): 49 s (1 k-point for the optics, 69 empty bands) and 15 min (100 empty bands) on 4 vCPUs (AMD EPYC).", "Together these used 72 vCPU-minutes."]}}